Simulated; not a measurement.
{"formula": "Ti4Ir5Cu", "space_group": "P4/mmm", "property": "electric field gradients and quadrupole couplings", "method": {"name": "r²SCAN", "program": "dft", "known_error": "These runs use's own PAW data, which differ from the ground state's."}, "notes": ["The gradients are for atoms at rest. Vzz is the tensor's principal value of largest size. A coupling is the size of eQVzz/h, for the isotope's tabulated quadrupole moment Q (Stone, IAEA, INDC(NDS)-0833, 2021). A site's number counts its element's sites in the structure's order.", "Spin–orbit coupling is left out, which can move the gradients at and beside Ir. In our tests it moved some heavy elements' by next to nothing, and Bi's in Bi₂Se₃ by over half."], "caution": "Some of these results are doubtful; see the notes after them.", "values": {"sites": {"Ti1": {"Vzz_1e21_V_per_m2": 0.74, "asymmetry": 0.0, "isotope": "49Ti", "quadrupole_coupling_size_MHz": 4.45, "highest_NQR_line_MHz": 0.953}, "Ti2": {"Vzz_1e21_V_per_m2": 1.56, "asymmetry": 0.0, "isotope": "49Ti", "quadrupole_coupling_size_MHz": 9.34, "highest_NQR_line_MHz": 2.0}, "Ir1": {"Vzz_1e21_V_per_m2": -12.6, "asymmetry": 0.0, "Vzz_axis": "along c (towards a neighbouring Ir)", "isotope": "191Ir", "quadrupole_coupling_size_MHz": 249, "highest_NQR_line_MHz": 124}, "Ir2": {"Vzz_1e21_V_per_m2": -14.4, "asymmetry": 0.0, "Vzz_axis": "along c (towards a neighbouring Ir)", "isotope": "191Ir", "quadrupole_coupling_size_MHz": 284, "highest_NQR_line_MHz": 142}, "Ir3": {"Vzz_1e21_V_per_m2": -20.1, "asymmetry": 0.0, "Vzz_axis": "along c (towards a neighbouring Ir)", "isotope": "191Ir", "quadrupole_coupling_size_MHz": 396, "highest_NQR_line_MHz": 198}, "Cu": {"Vzz_1e21_V_per_m2": 1.93, "asymmetry": 0.0, "isotope": "63Cu", "quadrupole_coupling_size_MHz": 10.3, "highest_NQR_line_MHz": 5.14}}}, "structure": {"cell": {"a": 3.156, "c": 14.557}, "sites": [["Ti", "2g", 0, 0, 0.1029], ["Ti", "2g", 0, 0, 0.314], ["Ir", "1c", 0.5, 0.5, 0], ["Ir", "2h", 0.5, 0.5, 0.2031], ["Ir", "2h", 0.5, 0.5, 0.4031], ["Cu", "1b", 0, 0, 0.5]], "relaxed_in": "r²SCAN", "starting_structure": "a calculated one from the Alexandria database"}, "ground_state": {"method": "r²SCAN", "program": "dft", "energy_above_hull_meV_per_atom": 61, "magnetic_order": "none"}, "notes_on_the_results": {"notes": ["By Löwdin's projections in the DFT code, Ir1's d orbitals hold 8.02 electrons, and dxy + dx²−y² − (dxz + dyz)/2 − dz² is +0.07, with z along the axis of Vzz; Ir2's d orbitals hold 8.02 electrons, and dxy + dx²−y² − (dxz + dyz)/2 − dz² is +0.07, with z along the axis of Vzz; Ir3's d orbitals hold 8.08 electrons, and dxy + dx²−y² − (dxz + dyz)/2 − dz² is +0.01, with z along the axis of Vzz. These counts move charge from anions to cations, so they compare only between sites with like neighbours, and to about 0.03 electron. A positive imbalance makes Vzz more positive, but uneven p orbitals, which aren't counted, often outweigh it.", "The gradient at Ir1, Ir2 and Ir3 is less sure than the known error says.", "At Ti1, Ti2 and Cu, a coarser mesh of k-points may change the gradient by up to a quarter, or by 0.04 × 10²¹ V/m² where it is small."]}, "run_times": {"this_property": ["r²SCAN single point with electric field gradients (10 atoms, 2,592 k-points): 2.7 min on 4 vCPUs (Intel Xeon).", "r²SCAN single point with electric field gradients on a coarser k-mesh as a check (10 atoms, 1,176 k-points): 68 s on 4 vCPUs (Intel Xeon).", "r²SCAN single point (10 atoms, 676 k-points): 34 s on 4 vCPUs (AMD EPYC).", "Together these used 18 vCPU-minutes."]}}